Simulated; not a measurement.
{"property": "binding of a point defect to a dislocation", "host": "AlAs", "host_structure": "zinc-blende", "dislocation": "perfect 60° dislocation", "burgers_vector": "1/2⟨110⟩, 4.02 Å long", "line": "⟨110⟩", "glide_plane": "{111}", "core": "Al core", "form": "glide set, with a 5/7 ring and a single period (rings as seen along the line)", "defect": "Ge in place of Al", "series": ["Substitutes for Al, and its vacancy, at the perfect 60° dislocation (Al core) in AlAs, by defect", "Ge in place of Al at the dislocations of AlAs, by dislocation"], "definition": "The defect's energy in the perfect crystal less that at its best place found at the core, each over the same cell without it, so that a positive value means attraction. The defect is defined by the atoms added and removed, and may take any shape. The main value has the Fermi level at the middle of each method's own gap, and on each side the charge that HSE06 makes stable there, among those found. The cores' own bands keep their filling.", "cell": "A periodic cell of 576 atoms, 16.1 Å long along the line, has two straight dislocations of opposite sign. Each lies 20 Å from the nearest other, and the cell was strained to cancel its mean stress, except along the line. They were begun undissociated, and the cell is too small for widely split partials. The two cores are chemically unlike, and can carry opposite charges, which shifts each one's electrostatic potential. One dislocation takes the defect.", "method": "Plane-wave PAW DFT in our DFT code, at 0 K, with no vibrations or spin–orbit coupling. Every run has a cutoff of 330 eV (the middle of its fade, and below the program's default for many elements), with our DFT code's larger frozen core for As, and Gaussian smearing of 0.01 eV. r²SCAN relaxed the structures, at its own lattice. The values in HSE06 and a dielectric-dependent r²SCAN hybrid (12.1% exact exchange, which is 1/ε∞ in r²SCAN) are single points on those. Each supercell's energy follows our DFT code's search for lower electronic states, magnetic ones included. The reference is a perfect supercell of 576 atoms with the same length along the line. Forces are under 0.02 eV/Å, at the k-point (¼, ¼, ¼). Charged cells have Kumagai and Oba's correction, with r²SCAN's static permittivity (a mean of 10.3), and the two cells are aligned by the potential at the atoms farthest from the cores. A charge counts only where our own test finds its carriers bound to the defect, and not spread through the cell or along a core. A carrier that only a hybrid's own relaxation would trap is missed.", "search": "At the core the learned potential PET-MAD made 56 relaxations, from unlike sites and from random leaps. At each charge of the main search another learned potential relaxed 35 starts. DFT relaxed 25 structures: the lowest of those and some sites picked for their strain or bonding, and at other charges its own lowest and some with a bond opened. The perfect crystal was searched likewise, with 8 in DFT.", "known_errors": "This kind of calculation missed its small check against measurements. In Si, r²SCAN binds neutral O 44% and neutral B 90% more strongly than measured, and neutral Au 53% more weakly, though measurements average over sites. A weaker check of sites, mostly against images of nitride alloys, passed with 9 of 10: in eight cases in GaN, AlN and diamond (four from one experiment) r²SCAN puts the solute on the observed side of the core, as its size alone would, and in GaN it picks the dislocation that gathers more Al, but not the one that gathers more Mg. Binding energies in other hosts, and the charge levels, are unchecked. In 15 repeats, a cell with 1.8 times the atoms changed r²SCAN's binding by 0.025 eV (3%) on average, and by up to 0.08 eV (20%) for a charged dopant in GaAs. In 5, a longer line changed it by 0.016 eV (1%) on average. In 29 random cases, two searches from different seeds, one twice as wide and neither with exchanges of atoms, gave main values within 0.05 eV in 25. For a vacancy and an interstitial in SiC they differed by 0.6 and 0.7 eV (19 and 66%). In 6 cases the energy at some charge differed by over 0.1 eV, so the other charges and the levels are less sure. On 67 bindings in 14 semiconductors, r²SCAN in VASP differed by 0.024 eV (2%) on average, and at most by 0.18 eV (43%), for Cu in InP. That leaves out five in which VASP ended in another spin state, and those in which it gave no value. In 58 tests of r²SCAN, PBEsol and RPBE on small cells, these settings gave forces within 0.5% of those at 600 eV with the default cores.", "doubts": ["A charged defect's binding here includes the electrostatic potential of a charged line, which depends on the distance to the other core, and in a real crystal on its screening."], "charge": {"at_the_core": -1, "in_the_perfect_crystal": 1}, "binding_energy_eV": {"r²SCAN": 1.45, "HSE06": 1.2, "dielectric-dependent r²SCAN hybrid": 1.38}, "agreement": "All find attraction. They span 0.25 eV, or 19% of their mean size.", "by_charge": {"+1": {"r²SCAN at the core": "2 As + 2 Al at 2.43–2.80 Å, 0.0 μB", "r²SCAN in the perfect crystal": "4 As at 2.46 Å, 0.0 μB", "binding_eV": {"r²SCAN": 0.75, "HSE06": 0.61}}, "0": {"r²SCAN at the core": "2 As + 2 Al at 2.43–2.70 Å, 1.0 μB", "r²SCAN in the perfect crystal": "4 As at 2.54 Å, 1.0 μB", "binding_eV": {"r²SCAN": 2.02, "HSE06": 1.96}}, "−1": {"r²SCAN at the core": "2 As + 2 Al at 2.43–2.64 Å, 0.0 μB", "r²SCAN in the perfect crystal": "4 As at 2.61–2.62 Å, 0.0 μB, and metastable, as freeing carriers to a band gains 0.11 eV"}, "−2": {"r²SCAN at the core": "2 As + 2 Al at 2.43–2.62 Å, 1.0 μB, but not stable while the clean core is neutral, so the core itself may hold these carriers", "r²SCAN in the perfect crystal": "not calculated"}, "−3": {"r²SCAN at the core": "2 As + 2 Al at 2.44–2.62 Å, 0.0 μB, but not stable while the clean core is neutral, so the core itself may hold these carriers", "r²SCAN in the perfect crystal": "leaves electrons in a band"}}, "charge_levels": {"about": "Transitions between the charges that count, in eV above the perfect crystal's valence edge, so with no shallow, hydrogen-like ones. HSE06 has only the charges that r²SCAN makes stable, or nearly so, in or near its gap, at the core or in the crystal. The core's are given only within the window in which the clean core stays neutral, as judged by the clean array's bands and by opening or forming a bond to trap two carriers, with like trials of one.", "r²SCAN": {"crystal's_gap": 1.81, "in_the_perfect_crystal": {"+1/0": 1.57}, "window": [0.4, 1.21], "at_the_core": {"0/−1": 0.8}, "binding_eV_with_the_Fermi_level_at_the_window's_ends": [0.85, 2.06]}, "HSE06": {"crystal's_gap": 2.09, "in_the_perfect_crystal": {"+1/0": 1.87}, "window": [0.43, 1.48], "at_the_core": {"+1/0": 0.52, "0/−1": 0.98}, "binding_eV_with_the_Fermi_level_at_the_window's_ends": [0.61, 2.07]}}, "by_place": {"about": "r²SCAN's binding at each unlike place that it relaxed, with the charge +1 there and in the perfect crystal.", "columns": ["x from the core's middle (Å)", "y", "the clean site's volume (% over the crystal's)", "nearest atoms", "binding (eV)"], "rows": [[0.0, 1.0, 18.6, "2 As + 2 Al at 2.43–2.80 Å", 0.75], [2.2, 0.8, 0.7, "3 As + 1 Al at 2.43–2.48 Å", 0.64], [-9.5, -9.4, 0.1, "4 As at 2.45–2.47 Å", 0.04, "between the dislocations"], [-1.6, 4.0, -6.5, "4 As at 2.40–2.46 Å", -0.07]]}, "structures_in_r²SCAN": {"about": "Of the main states. Atoms are given in Å from the guest, with z along the line, and at the core y normal to {111}. The crystal's nearest neighbours are 2.46 Å apart. A Löwdin charge depends on its basis, and suits only a comparison of the two places.", "clean_core": {"period_ang": 4.02, "in_8.03_ang_of_line": {"rings_of_3_4_5_or_7_atoms": {"5": 2, "7": 6}, "atoms_without_their_four_usual_neighbours": {"Al bonded to 1 Al and 2 As": 2, "Al bonded to 1 Al and 3 As": 2}}, "shortest_and_longest_bonds_ang": {"Al–As": [2.38, 2.64], "Al–Al": [2.53, 2.53]}, "least_and_greatest_bond_angle_deg": [92, 141]}, "at_the_core": {"ang_from_the_core's_middle": 1.0, "side": "the extra half-plane's (compressed)", "clean_site's_Voronoi_volume_percent_over_the_crystal's": 18.6, "clean_site's_neighbours": {"Al": 1, "As": 2}, "electron's_potential_energy_at_the_clean_site_over_the_far_atoms'_eV": -0.04, "nearest_atoms": "2 As + 2 Al at 2.43–2.64 Å", "ang_off_its_site": 0.92, "host_atoms_that_moved_over_0.3_bonds": 0, "Lowdin_charge_e": -0.09, "moment_added_to_the_cell_muB": 0.0, "charge_correction_eV": 0.08, "atoms": ["Ge 0.00 0.00 0.00", "As -0.45 2.39 0.14", "As -2.03 -1.18 0.69", "Al 2.18 -0.17 1.35", "Al -0.02 -0.07 -2.64", "Al 2.44 -0.29 -2.55", "Al -3.28 -0.44 -1.37", "Al 1.85 3.08 -0.14", "As 3.36 -1.27 -0.51", "Al -1.54 3.07 -1.91", "Al -1.35 -3.58 0.99", "As 2.86 2.15 1.82", "Al -1.57 3.06 2.16", "As -2.02 -1.26 -3.31", "As 2.91 2.12 -2.15", "Al -3.24 -0.35 2.64", "As 0.05 -4.29 -0.94", "As -0.39 2.12 -3.84"]}, "in_the_perfect_crystal": {"nearest_atoms": "4 As at 2.46 Å", "ang_off_its_site": 0.0, "host_atoms_that_moved_over_0.3_bonds": 0, "Lowdin_charge_e": 0.28, "moment_added_to_the_cell_muB": 0.0, "charge_correction_eV": 0.07, "atoms": ["Ge 0.00 0.00 0.00", "As -2.32 -0.82 0.00", "As 0.00 2.46 0.00", "As 1.16 -0.82 2.01", "As 1.16 -0.82 -2.01", "Al -1.18 3.28 -2.04", "Al 3.51 0.02 1.99", "Al 3.51 0.02 -1.99", "Al -3.48 0.02 -2.04", "Al -3.48 0.02 2.04", "Al -1.18 3.28 2.04", "Al 1.15 -3.31 1.99", "Al -2.30 -3.31 0.00", "Al 1.15 -3.31 -2.00", "Al 2.36 3.28 0.00", "Al -0.03 0.02 4.04", "Al -0.03 0.02 -4.04"]}}, "run_times": ["r²SCAN relaxation of the host alone in the dipole's cell, with a search for lower electronic states, in our DFT code (576 atoms): 31 s on one H100.", "a search of a defect's sites and shapes, with the learned potential PET-MAD, 2 runs (576 atoms): 133 to 239 s each on 16 vCPUs (AMD EPYC 9755, Intel Xeon).", "r²SCAN relaxation of the defect in the dipole's cell, with a search for lower electronic states, in our DFT code, 25 runs (576 atoms): 31 to 95 s each on one H100.", "relaxations with a learned potential, and not DFT, 9 runs (576 atoms): 3 to 6 s each on one shared H100.", "r²SCAN relaxation of the host after the guest has left, in the dipole's cell, with a search for lower electronic states, in our DFT code, 7 runs (576 atoms): 34 to 48 s each on one H100.", "HSE06 single point of the defect in the dipole's cell, with a search for lower electronic states, in our DFT code, 5 runs (576 atoms): 50 to 63 s each on one H100.", "HSE06 single point of the host alone in the dipole's cell, with a search for lower electronic states, in our DFT code (576 atoms): 49 s on one H100.", "r²SCAN relaxation of carriers that the clean core traps, in the dipole's cell, with a search for lower electronic states, in our DFT code, 6 runs (576 atoms): 59 to 169 s each on one H100.", "HSE06 single point of carriers that the clean core traps, in the dipole's cell, with a search for lower electronic states, in our DFT code, 3 runs (576 atoms): 52 to 53 s each on one H100.", "dielectric-dependent r²SCAN hybrid single point of the defect in the dipole's cell, with a search for lower electronic states, in our DFT code (576 atoms): 70 s on one H100.", "dielectric-dependent r²SCAN hybrid single point of the host alone in the dipole's cell, with a search for lower electronic states, in our DFT code (576 atoms): 70 s on one H100.", "r²SCAN relaxation of the host alone in the perfect supercell, with a search for lower electronic states, in our DFT code (576 atoms): 24 s on one H100.", "r²SCAN relaxation of the defect in the perfect supercell, with a search for lower electronic states, in our DFT code, 8 runs (576 atoms): 27 to 69 s each on one H100.", "HSE06 single point of the defect in the perfect supercell, with a search for lower electronic states, in our DFT code, 3 runs (576 atoms): 54 to 59 s each on one H100.", "HSE06 single point of the host alone in the perfect supercell, with a search for lower electronic states, in our DFT code (576 atoms): 50 s on one H100.", "dielectric-dependent r²SCAN hybrid single point of the defect in the perfect supercell, with a search for lower electronic states, in our DFT code (576 atoms): 69 s on one H100.", "dielectric-dependent r²SCAN hybrid single point of the host alone in the perfect supercell, with a search for lower electronic states, in our DFT code (576 atoms): 72 s on one H100."]}